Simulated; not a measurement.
{"formula": "Ba2SrMoO6", "space_group": "C2/m", "property": "Seebeck coefficient against doping and temperature", "of": {"carriers": "holes"}, "method": {"name": "Boltzmann equation at a constant relaxation time, on r²SCAN's bands with spin–orbit coupling", "program": "The DFT code and BoltzTraP2 26.3.1", "known_error": "In our only tests with gaps over 1 eV in r²SCAN, on three oxides and TiCoSb, whose gaps reach 2.2 eV, it fell short of all 14 measured coefficients, typically by a third."}, "notes": ["BoltzTraP2 interpolated the bands from 257 k-points that symmetry leaves distinct, and misses further points near the edges by about 1 meV.", "Each mass is that of one parabolic band with as many holes and the same conductivity or Seebeck coefficient.", "The values without an axis are for grains of all orientations side by side. In so low a symmetry the axes are the conductivity's principal ones, which are found anew at each doping and temperature.", "While one sign of carrier conducts, the coefficient depends on how the relaxation time changes with energy, and not on its length. The second set of values has scattering in proportion to the density of states, which in doped crystals missed measurements by more, nearly always falling short, and sometimes had the wrong sign.", "Doping only moves the Fermi level in the static crystal's bands, which is crude at 10²¹ per cm³. Phonon drag and polarons are left out, and whether the crystal can be so doped or so heated isn't calculated.", "The remaining notes are on the crystal's structure and ground state.", "The gap in r²SCAN is typically 20 to 30% too narrow, by our tests."], "caution": "Some of these results are doubtful; see the notes after them.", "values": {"net_doping_per_cm3": [1e+18, 1e+19, 1e+20, 1e+21], "seebeck_coefficient_microvolt_per_K": {"300 K": [676, 479, 288, 137], "600 K": [788, 590, 393, 205], "900 K": [848, 649, 452, 258]}, "seebeck_coefficient_with_scattering_by_density_of_states_microvolt_per_K": {"300 K": [584, 386, 194, 42], "600 K": [698, 500, 303, 122], "900 K": [769, 571, 373, 184]}, "seebeck_coefficient_by_axis_microvolt_per_K": {"best conducting": {"300 K": [660, 463, 272, 126], "600 K": [771, 573, 376, 188], "900 K": [824, 626, 428, 233]}, "second": {"300 K": [708, 510, 317, 148], "600 K": [799, 601, 403, 210], "900 K": [855, 657, 459, 265]}, "third": {"300 K": [683, 485, 296, 150], "600 K": [814, 616, 420, 234], "900 K": [884, 685, 488, 295]}}, "conductivity_over_relaxation_time_1e18_per_ohm_m_s": {"300 K": [0.0086, 0.086, 0.83, 6.8], "600 K": [0.0055, 0.055, 0.54, 4.9], "900 K": [0.004, 0.04, 0.4, 3.7]}, "conductivity_over_relaxation_time_by_axis_1e18_per_ohm_m_s": {"best conducting": {"300 K": [0.015, 0.15, 1.4, 11], "600 K": [0.0083, 0.082, 0.81, 7.0], "900 K": [0.0055, 0.055, 0.54, 5.0]}, "second": {"300 K": [0.0064, 0.064, 0.64, 6.1], "600 K": [0.0049, 0.049, 0.48, 4.4], "900 K": [0.0037, 0.037, 0.37, 3.5]}, "third": {"300 K": [0.0047, 0.046, 0.45, 3.9], "600 K": [0.0034, 0.034, 0.34, 3.1], "900 K": [0.0029, 0.029, 0.29, 2.8]}}, "fermi_level_below_the_valence_band_top_eV": {"300 K": [-0.14, -0.08, -0.01, 0.07], "600 K": [-0.35, -0.23, -0.11, 0.02], "900 K": [-0.59, -0.41, -0.23, -0.04]}, "conductivity_mass_in_electron_masses": {"300 K": [3.3, 3.3, 3.4, 4.1], "600 K": [5.1, 5.1, 5.2, 5.8], "900 K": [7.0, 7.0, 7.1, 7.5]}, "seebeck_mass_in_electron_masses": {"300 K": [4.1, 4.1, 4.3, 5.4], "600 K": [4.9, 4.9, 4.9, 5.0], "900 K": [5.2, 5.2, 5.2, 5.2]}, "highest_power_factor_over_relaxation_time_1e10_W_per_m_K2_s": {"300 K": 13, "600 K": 20, "900 K": 25}, "doping_at_that_power_factor_per_cm3": {"300 K": 1e+21, "600 K": 1e+21, "900 K": 1e+21}, "seebeck_coefficient_at_that_power_factor_microvolt_per_K": {"300 K": 137, "600 K": 205, "900 K": 258}, "gap_of_these_bands_eV": 2.56}, "structure": {"cell": {"a": 10.422, "b": 6.023, "c": 6.133, "beta": 124.99}, "sites": [["Ba", "4i", 0.2476, 0, 0.7404], ["Sr", "2a", 0, 0, 0], ["Mo", "2d", 0, 0.5, 0.5], ["O", "4i", 0.2818, 0, 0.209], ["O", "8j", 0.0407, 0.2747, 0.3238]], "relaxed_in": "r²SCAN", "starting_structure": "a calculated one from the Alexandria database"}, "ground_state": {"method": "r²SCAN", "program": "dft", "energy_above_hull_meV_per_atom": 0, "magnetic_order": "none"}, "notes_on_the_results": {"notes": ["The bands have a gap of 2.56 eV, against a gap of 2.57 eV without spin–orbit coupling.", "Within 0.3 eV of their top, the valence bands have maxima at the zone-boundary point k = (0, 0, 0.5) (one valley), at the zone-boundary point k = (1, 0, 0) (one valley, 0.14 eV lower), at the zone-boundary point k = (1, 0, −0.5) (one valley, 0.15 eV lower), at a point near k = (0.4, 0, −0.37) (2 valleys, 0.21 eV lower) and further off at other points. Here k is in the reciprocal axes of the conventional cell. Valleys with a barrier of under 15 meV between them count as one.", "The highest power factor is sought among the dopings of 10¹⁷ to 10²¹ per cm³ that give the coefficient the carriers' own sign, and leave the Fermi level within 0.5 eV of the gap. At 300, 600 and 900 K it is still rising at one of those limits."]}, "run_times": {"this_property": ["r²SCAN+SOC single point with band energies, 3 runs (10 atoms, 4×4×4 k-mesh): from 9 s (bands at 21 k-points) to 32 s (bands at 208 k-points) on 16 vCPUs (AMD EPYC), summing to 56 s.", "BoltzTraP2, band interpolation and Boltzmann transport (10 atoms, 12 bands, 257 irreducible k-points): 10 s on 4 vCPUs (AMD EPYC).", "BoltzTraP2, band interpolation and search for valleys (10 atoms, 12 bands, 257 irreducible k-points): 4 s on 4 vCPUs (AMD EPYC).", "Together these used 16 vCPU-minutes."]}}